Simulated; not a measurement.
{"subject": "A step of wet etching: the Sn–O bond of Sn(OH)₃–OSn(OH)₃, attacked in water by OH⁻, with 1 further water molecule", "context": "The cluster is a free molecule that stands for one site of SnO₂, with no lattice to hold it. A metal starts with at most four neighbours here, fewer than it has in many solids, and so may react far more easily than its film. Its levels include its uptake of water, which is taken to be fast, so they aren't like for like with a nonmetal's. It can take up only the case's own few waters, which it shares with any second metal, so it may still have too few. The etchant is met in TMAH, KOH and ammonia baths. Clusters and etchants are crossed systematically, so this needn't be a workable etch, and one step's rate isn't a film's etch rate.", "cluster_smiles": "[OH][Sn]([OH])([OH])[O:2][Sn:1]([OH])([OH])[OH]", "etchant_smiles": "[OH-:3]", "numbered_atoms": "1 is the centre, 2 leaves it, and 3 or an atom like it attacks. Protons on N, O, S and halogens are free to move, so the names are of the starting forms.", "total_charge": -1, "method": {"search": "A learned potential (OrbMol-v2), with a correction for the solvent that we fitted to DFT, searched at random for the complexes, intermediates and saddles, with protons passing directly or by way of the other molecules. It kept only paths on which the named etchant breaks the named bond, though a water may bind the centre too, and which leave the cluster's other bonds whole. So an attack by another of the molecules, on another bond or on a capping group may be faster. It also left out structures with a further bridge to a metal, which can be much lower. Most of that search ran on a quicker network that we taught to copy the potential, which then refined the lowest. A second search tried more of the waters on each metal, and other ways of sharing them and their protons, at the minima and saddles of the likelier paths, and a third did so again at those that then seemed to decide the barrier. DFT converged those that seemed clearly lower, and ωB97M-V chose among them. B3LYP-D4 binds each of a metal's ligands about 10 kJ/mol more weakly than ωB97M-V. That, and its liking for H₃O⁺, were then allowed for in choosing those forms, the paths and the side wells. All structures are closed shells, so no path by way of radicals, or of the solid's own electrons and holes, was searched.", "structures_and_vibrations": "B3LYP-D4 in PySCF, in a C-PCM continuum of water with SMD's radii (but at least 2 Å for metals), then converged the lowest candidates, followed each saddle downhill to both its ends by relaxations in short steps, and gave the vibrations, by differences of its forces. Its basis is def2-SVP on H to F, and def2-TZVP on heavier atoms without the main groups' f functions, with diffuse functions on N, chalcogens and halogens. Every structure, vibration and energy here is from DFT or beyond. ", "energies": "Final energies are single points by PySCF, in the def2-TZVPD basis with density fitting, in SMD's continuum of water at 25 °C, with SMD18's radii for Br and I and at least 2 Å for each metal. Elements past Kr have def2's scalar-relativistic core potentials, and there is no other relativity, no spin–orbit coupling and no counterpoise correction. The second continuum is C-PCM, with 1.2 times the van der Waals radii (1.32 Å for H, and at least 2.4 Å for metals) and no surface tensions. The values in a vacuum are on the same structures. There most ions with two or more negative charges don't bind their last electrons, which only the basis holds in. CCSD(T) is a composite estimate of its basis limit in a vacuum, with ωB97M-V's solvation energy added: Hartree–Fock in quadruple zeta, MP2's correlation extrapolated from triple and quadruple zeta (both by PySCF), and Psi4's DLPNO-CCSD(T) less its local MP2 in triple zeta, with its normal cut-offs, but for a tight one on pairs and looser ones on triples. The bases are jun-cc-pV(n+d)Z for H, B to F and Al to Cl, cc-pwCVnZ for the d block, and aug-cc-pwCVnZ less its highest diffuse shell for the heavier p block, with core potentials from Cu on. The d block's outer cores and the heavier p block's d shells are correlated, and other cores are frozen. On 14 small reactions of ours, the local approximation was 0.014 eV (0.6% of their mean size) from canonical CCSD(T) on average, and at most 0.04 eV (3%), and bound every complex a little too weakly.", "charges_and_bond_orders": "Charges, Wiberg's bond orders (both in intrinsic atomic orbitals) and frontier levels are ωB97M-V's in SMD. Atoms are numbered by their lines in that point's own structure, and angles are in degrees.", "free_energies": "A free energy adds to each method's energy the zero-point and thermal terms of a rigid rotor and harmonic oscillator, with Grimme's free-rotor entropy for soft modes, at 1 mol/L. Each state is the lowest arrangement that was found for it, with no symmetry number or entropy of conformers, so values are for one bond. Changes of conformer and of hydrogen bonds, the moves of protons away from an intermediate's centre or within the reactants' and products' complexes, and a metal's uptake of water are all taken to be fast.", "barriers_and_rates": "The barrier is the largest rise in free energy along the path, from the separate reactants, their complex, or any intermediate that is reached before that rise's top. B3LYP-D4, with estimated thermal terms, judges which minima off the path are so reached. But where such a minimum seemed deep enough to raise the barrier, and its way in lay within about 30 kJ/mol of that top, ωB97M-V at 25 °C settles it for all methods. Every method's barrier is along the path that is lowest by ωB97M-V, which needn't be its own lowest. Rates are Eyring's, with no tunnelling or recrossing. The continuum is that of pure water at 25 °C at every temperature, which is a rough stand-in for a hot or concentrated bath, and its own entropy is counted in the energy. Bringing molecules together costs a gas's entropy here, so a barrier from the separate reactants probably grows too fast with temperature, by roughly 15 kJ/mol in 100 K, and these rates give no reliable activation energy."}, "known_errors": "These calculations missed their check against measurements, in every method. On 31 measured rates of molecules in water, ωB97M-V's barriers are 13 kJ/mol (17%) off on average, which is over a hundredfold in rate. It orders 49 of 53 clearly different pairs of molecules' rates rightly, but its differences are about as far off as the measured ones are large. Against 19 etch rates of Si, Ge and their compounds, each taken as one site's barrier, it's 27 kJ/mol (30%) off, and orders only 16 of 21 clear pairs rightly, so it doesn't predict selectivities. Its 22 activation energies are 30 kJ/mol (51%) too low on average. No molecule tested an oxidation, fluoride's attack on Si, or any bond of Si or Ge but Si–O, and nothing tested HfO₂, ZrO₂, a low-k film or any III–V compound but AlN. For metals, ωB97M-V's barriers are 15 kJ/mol (29%) too low on average for eight exchanges on dissolved Al and Ga. Against nine etch rates of metals' oxides they are 44 (54%) too low, and order only 8 of 14 clear pairs rightly. The continuum alone hydrates a small ion too weakly, so with few waters the separate reactants lie too high, by tens of kJ/mol where there are none, and the levels above them are too low. The barrier can still be much higher, with so little water to carry a proton or hydrate the group that leaves. Water's own path also runs in such a bath, so a barrier above water's doesn't mean that this etchant slows the step. In our own tests, three new searches in place of the one, with an earlier and less thorough way of following them up, moved 102 barriers by 4 kJ/mol (6%) on average, 13 of them by over 10, and by at most 26. Converging and vibrating the structures again in a triple-zeta basis on every atom moved 21 smaller cases' barriers by 1.2 kJ/mol (1.4%) on average, and by at most 4. The forces leave out the grid's response. Adding it, on a finer grid, moved 34 structures' free energies by 0.3 kJ/mol on average (0.4% of a typical barrier), and by at most 3.", "separate_reactants": {"about": "The zero of every level is the cluster alone at 1 mol/L, and the etchant together with its waters at 1 mol/L, each in the continuum. Its metal has taken up no more water there, so the other levels include any that it then binds.", "cluster": {"centre": "Sn6", "centre's_charge": 2.04, "centre's_neighbours": [{"atoms": "Sn6–O5", "group": "O(Sn), which leaves", "length_ang": 1.967, "bond_order": 0.71, "charge": -1.03, "hydrogen_bonds_accepted": 0}, {"atoms": "Sn6–O7", "group": "OH", "length_ang": 1.975, "bond_order": 0.72, "charge": -0.91, "hydrogen_bonds_accepted": 0, "angle_from_the_leaving_atom": 105}, {"atoms": "Sn6–O8", "group": "OH", "length_ang": 1.995, "bond_order": 0.66, "charge": -0.9, "hydrogen_bonds_accepted": 1, "angle_from_the_leaving_atom": 103}, {"atoms": "Sn6–O9", "group": "OH", "length_ang": 1.979, "bond_order": 0.71, "charge": -0.91, "hydrogen_bonds_accepted": 0, "angle_from_the_leaving_atom": 114}], "highest_filled_eV": -11.376, "lowest_empty_eV": -0.592}, "etchant_with_its_waters": {"molecules": "OH⁻ + H₂O", "highest_filled_eV": -9.357}}, "mechanism": "hydrolysis, in which the metal's uptake of water isn't counted as a step of its own", "lowest_path_found": [{"point": "the reactants' complex", "molecules": "Sn₂H₉O₉⁻", "free_energy_at_25_C_kJ_per_mol": {"ωB97M-V": -138.3, "PBE0-D3(BJ)": -123.7, "r²SCAN-D4": -142.3, "LC-ωPBE-D3(BJ)": -130.7, "ωB97M-V in C-PCM": -172.5}, "energy_without_thermal_terms_by_ωB97M-V_kJ_per_mol": -209.0, "centre": "Sn6", "centre's_charge": 1.97, "centre's_neighbours": [{"atoms": "Sn6–O5", "group": "OH(Sn), which leaves", "length_ang": 2.157, "bond_order": 0.39, "charge": -0.87, "hydrogen_bonds_accepted": 0}, {"atoms": "Sn6–O7", "group": "OH", "length_ang": 2.023, "bond_order": 0.59, "charge": -0.92, "hydrogen_bonds_accepted": 1, "angle_from_the_leaving_atom": 85}, {"atoms": "Sn6–O8", "group": "OH", "length_ang": 2.011, "bond_order": 0.64, "charge": -0.95, "hydrogen_bonds_accepted": 0, "angle_from_the_leaving_atom": 84}, {"atoms": "Sn6–O9", "group": "OH", "length_ang": 2.042, "bond_order": 0.59, "charge": -0.97, "hydrogen_bonds_accepted": 0, "angle_from_the_leaving_atom": 178}, {"atoms": "Sn6–O10", "group": "OH", "length_ang": 1.992, "bond_order": 0.67, "charge": -0.96, "hydrogen_bonds_accepted": 0, "angle_from_the_leaving_atom": 89}]}, {"point": "saddle 1", "what": "Between the two ends of its descents, Sn6–O5 breaks.", "unstable_mode_per_cm": "62i", "that_mode_mostly_changes": ["O5–Sn6"], "free_energy_at_25_C_kJ_per_mol": {"ωB97M-V": -91.3, "PBE0-D3(BJ)": -84.7, "r²SCAN-D4": -98.3, "LC-ωPBE-D3(BJ)": -85.0, "ωB97M-V in C-PCM": -125.1}, "energy_without_thermal_terms_by_ωB97M-V_kJ_per_mol": -162.9, "centre": "Sn6", "centre's_charge": 1.99, "centre's_neighbours": [{"atoms": "Sn6–O5", "group": "OH(Sn), which leaves", "length_ang": 3.243, "bond_order": 0.04, "charge": -0.92, "hydrogen_bonds_accepted": 1}, {"atoms": "Sn6–O7", "group": "OH", "length_ang": 1.98, "bond_order": 0.71, "charge": -0.95, "hydrogen_bonds_accepted": 0, "angle_from_the_leaving_atom": 80}, {"atoms": "Sn6–O8", "group": "OH", "length_ang": 1.982, "bond_order": 0.7, "charge": -0.96, "hydrogen_bonds_accepted": 0, "angle_from_the_leaving_atom": 88}, {"atoms": "Sn6–O9", "group": "OH", "length_ang": 1.985, "bond_order": 0.69, "charge": -0.95, "hydrogen_bonds_accepted": 0, "angle_from_the_leaving_atom": 57}, {"atoms": "Sn6–O10", "group": "OH", "length_ang": 1.984, "bond_order": 0.7, "charge": -0.93, "hydrogen_bonds_accepted": 0, "angle_from_the_leaving_atom": 157}]}, {"point": "the products' complex", "molecules": "SnH₅O₅⁻ + SnH₄O₄", "free_energy_at_25_C_kJ_per_mol": {"ωB97M-V": -94.5, "PBE0-D3(BJ)": -90.6, "r²SCAN-D4": -102.2, "LC-ωPBE-D3(BJ)": -89.4, "ωB97M-V in C-PCM": -123.8}, "energy_without_thermal_terms_by_ωB97M-V_kJ_per_mol": -162.1, "centre": "Sn6", "centre's_charge": 1.99, "centre's_neighbours": [{"atoms": "Sn6–O5", "group": "OH(Sn), which leaves", "length_ang": 3.681, "bond_order": 0, "charge": -0.91, "hydrogen_bonds_accepted": 1}, {"atoms": "Sn6–O7", "group": "OH", "length_ang": 1.983, "bond_order": 0.7, "charge": -0.96, "hydrogen_bonds_accepted": 0}, {"atoms": "Sn6–O8", "group": "OH", "length_ang": 1.979, "bond_order": 0.72, "charge": -0.92, "hydrogen_bonds_accepted": 0}, {"atoms": "Sn6–O9", "group": "OH", "length_ang": 1.982, "bond_order": 0.7, "charge": -0.96, "hydrogen_bonds_accepted": 0}, {"atoms": "Sn6–O10", "group": "OH", "length_ang": 1.98, "bond_order": 0.7, "charge": -0.96, "hydrogen_bonds_accepted": 0}]}], "barrier": {"at_25_C_kJ_per_mol": {"ωB97M-V": 47.0, "PBE0-D3(BJ)": 39.0, "r²SCAN-D4": 44.0, "LC-ωPBE-D3(BJ)": 45.7, "ωB97M-V in C-PCM": 48.7}, "range_over_the_methods_kJ_per_mol": 9.7, "that_range_as_percent_of_ωB97M-V's_barrier": 21, "by_ωB97M-V_it_runs": "from the reactants' complex to saddle 1", "its_parts_by_ωB97M-V_kJ_per_mol": {"energy_in_a_vacuum": 31.0, "the_continuum": 15.1, "zero_point_energy": -0.8, "thermal_enthalpy": -2.6, "minus_T_times_entropy": 4.3}, "the_same_rise_by_the_structures'_B3LYP-D4_kJ_per_mol": 39.0}, "rates": [{"celsius": 25, "barrier_by_ωB97M-V_kJ_per_mol": 47.0, "log10_of_the_rate_per_second_with_1_mol_per_L_of_etchant": {"ωB97M-V": 4.6, "PBE0-D3(BJ)": 6.0, "r²SCAN-D4": 5.1, "LC-ωPBE-D3(BJ)": 4.8, "ωB97M-V in C-PCM": 4.3}}, {"celsius": 80, "barrier_by_ωB97M-V_kJ_per_mol": 47.9, "log10_of_the_rate_per_second_with_1_mol_per_L_of_etchant": {"ωB97M-V": 5.8, "PBE0-D3(BJ)": 7.0, "r²SCAN-D4": 6.2, "LC-ωPBE-D3(BJ)": 6.0, "ωB97M-V in C-PCM": 5.7}}], "net_reaction": {"about": "That bond's reaction with the neutral reagent, between separate molecules in the continuum with no explicit water, each at 1 mol/L but for water, which is pure. Against eight measured equilibria, ωB97M-V's net reactions are 28 kJ/mol (109%) too favourable for the four in which HF replaces a borate's OH, and 6 (47%) off on average for the rest.", "smiles": "O + [OH][Sn]([OH])([OH])[O][Sn]([OH])([OH])[OH] >> [OH][Sn]([OH])([OH])[OH] + [OH][Sn]([OH])([OH])[OH]", "free_energy_at_25_C_kJ_per_mol": {"ωB97M-V": -12.3, "PBE0-D3(BJ)": -11.3, "r²SCAN-D4": -11.2, "LC-ωPBE-D3(BJ)": -11.4, "CCSD(T)": -8.0, "ωB97M-V in C-PCM": -9.2}, "energy_without_thermal_terms_by_ωB97M-V_kJ_per_mol": 21.3}, "starts_in_the_search": 12305, "series": ["M(OH)₃–OM(OH)₃, in which what changes is the element M", "Sn(OH)₃ bound to a metal through O, in which what changes is the group that leaves", "Sn(OH)₃–OSn(OH)₃ with each etchant"], "structures_ang": {"the separate cluster": ["O -0.421 2.334 -2.634", "Sn 0.180 0.632 -1.827", "O -1.184 -0.805 -1.900", "O 1.748 0.266 -2.974", "O 0.705 0.895 0.064", "Sn 0.072 -0.106 1.635", "O -0.636 1.274 2.857", "O -1.339 -1.302 0.886", "O 1.493 -1.067 2.622", "H -1.204 2.687 -2.177", "H -1.347 -1.128 -0.982", "H 2.152 -0.593 -2.761", "H -0.697 0.946 3.771", "H -1.331 -2.187 1.290", "H 1.810 -1.846 2.132"], "the reactants' complex": ["O 3.101 -2.312 0.613", "Sn 1.458 -1.106 0.722", "O 2.308 0.528 -0.111", "O 0.341 -2.253 -0.475", "O -0.191 0.256 0.988", "Sn -1.400 1.197 -0.530", "O -1.908 -0.697 -1.028", "O -2.352 2.010 1.044", "O -2.500 2.134 -1.973", "O 0.263 1.950 -1.325", "O 1.395 -1.253 2.721", "H 3.290 -2.557 -0.306", "H 3.147 0.304 -0.544", "H -0.493 -1.783 -0.712", "H -2.372 -0.720 -1.880", "H -3.064 2.593 0.734", "H -3.450 2.021 -1.813", "H -0.709 0.048 1.783", "H 2.075 -1.874 3.030", "H 1.060 1.516 -0.936"], "saddle 1": ["O 0.289 -1.568 1.279", "Sn 1.179 0.259 1.281", "O 3.162 0.390 1.645", "O 0.765 0.608 3.257", "O 1.454 -0.051 -0.743", "Sn -1.583 -0.378 -1.833", "O -1.589 1.536 -1.326", "O -1.931 -1.563 -0.282", "O 0.000 -0.975 -2.870", "O -3.031 -0.648 -3.162", "O 0.064 1.886 0.794", "H 0.018 -1.803 2.181", "H 3.662 0.202 0.834", "H 1.337 0.070 3.827", "H -1.004 1.686 -0.532", "H -1.131 -1.590 0.311", "H 0.748 -0.797 -2.250", "H 1.801 0.759 -1.148", "H -0.318 2.302 1.583", "H -3.890 -0.324 -2.844"], "the products' complex": ["O -0.707 3.126 -0.846", "Sn 0.441 1.421 -0.941", "O 0.779 1.386 1.066", "O -1.107 0.288 -1.613", "O 1.588 -0.274 -1.167", "Sn -0.549 -2.170 1.155", "O -0.266 -0.702 2.458", "O -1.170 -3.779 2.126", "O 1.120 -2.557 0.159", "O -2.032 -1.775 -0.096", "O 1.729 2.397 -2.151", "H -1.498 2.980 -0.303", "H 0.426 2.195 1.471", "H -1.871 0.859 -1.792", "H 0.126 0.079 1.978", "H -0.603 -3.982 2.889", "H 1.348 -1.729 -0.357", "H 2.530 -0.058 -1.096", "H 1.454 3.322 -2.257", "H -1.740 -1.026 -0.683"]}, "run_times": ["search by a learned potential (OrbMol-v2) plus a model of solvation, 5 runs (5 to 20 atoms): 34 to 970 s each on 16 vCPUs (AMD EPYC, Intel Xeon).", "convergence of saddles, with the descents to their ends, by B3LYP-D4 in C-PCM water, in PySCF (20 atoms): 429 s on 8 vCPUs (AMD EPYC).", "relaxation of the lowest candidates by B3LYP-D4 in C-PCM water, in PySCF, 3 runs (15 to 20 atoms): 288 to 328 s each on 8 vCPUs (AMD EPYC).", "vibrations by B3LYP-D4 in C-PCM water, in PySCF, 4 runs (15 to 20 atoms): 254 to 712 s each on 16 vCPUs (AMD EPYC, Intel Xeon).", "def2-TZVPD single points in PySCF, in four functionals in SMD water, and in ωB97M-V also in C-PCM and a vacuum, 7 runs (3 to 20 atoms): 18 to 634 s each on 4 vCPUs (AMD EPYC).", "search by a learned potential (OrbMol-v2) plus a model of solvation, 3 runs (3 to 9 atoms): 10 to 234 s each on 4 vCPUs (AMD EPYC).", "relaxation of the lowest candidates by B3LYP-D4 in C-PCM water, in PySCF, 3 runs (3 to 9 atoms): 17 to 108 s each on 4 vCPUs (AMD EPYC).", "vibrations by B3LYP-D4 in C-PCM water, in PySCF, 3 runs (3 to 9 atoms): 7 to 149 s each on 4 vCPUs (AMD EPYC, Intel Xeon)."]}